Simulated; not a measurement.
{"property": "binding of a point defect to a dislocation", "host": "BP", "host_structure": "zinc-blende", "dislocation": "30° Shockley partial", "burgers_vector": "1/6⟨112⟩, 1.85 Å long", "line": "⟨110⟩", "glide_plane": "{111}", "core": "P core", "form": "glide set, with its core atoms paired along the line", "defect": "Te in place of P", "series": ["Substitutes for P, and its vacancy, at the 30° Shockley partial (P core) in BP, by defect", "Te in place of P at the dislocations of BP, by dislocation"], "definition": "The defect's energy in the perfect crystal less that at its best place found at the core, each over the same cell without it, so that a positive value means attraction. The defect is defined by the atoms added and removed, and may take any shape. The main value has the Fermi level at the middle of each method's own gap, and on each side the charge that HSE06 makes stable there, among those found. The cores' own bands keep their filling.", "cell": "A periodic cell of 576 atoms, 12.8 Å long along the line, has two straight dislocations of opposite sign, joined by a ribbon of intrinsic stacking fault. Each lies 15 Å from the nearest other, and the cell was strained to cancel its mean stress, except along the line. The two cores are chemically unlike, and can carry opposite charges, which shifts each one's electrostatic potential. One dislocation takes the defect.", "method": "Plane-wave PAW DFT in our DFT code, at 0 K, with no vibrations or spin–orbit coupling. Every run has a cutoff of 330 eV (the middle of its fade, and below the program's default for many elements) and Gaussian smearing of 0.01 eV. r²SCAN relaxed the structures, at its own lattice. The values in HSE06 and a dielectric-dependent r²SCAN hybrid (11.4% exact exchange, which is 1/ε∞ in r²SCAN) are single points on those. Each supercell's energy follows our DFT code's search for lower electronic states, magnetic ones included. The reference is a perfect supercell of 576 atoms with the same length along the line. Forces are under 0.02 eV/Å, at the k-point (¼, ¼, ¼). Charged cells have Kumagai and Oba's correction, with r²SCAN's static permittivity (a mean of 8.8), and the two cells are aligned by the potential at the atoms farthest from the cores. A charge counts only where our own test finds its carriers bound to the defect, and not spread through the cell or along a core. A carrier that only a hybrid's own relaxation would trap is missed.", "search": "At the core the learned potential PET-MAD made 62 relaxations, from unlike sites and from random leaps. At each charge of the main search another learned potential relaxed 40 starts. DFT relaxed 18 structures: the lowest of those and some sites picked for their strain or bonding, and at other charges its own lowest and some with a bond opened. The perfect crystal was searched likewise, with 3 in DFT.", "known_errors": "This kind of calculation missed its small check against measurements. In Si, r²SCAN binds neutral O 44% and neutral B 90% more strongly than measured, and neutral Au 53% more weakly, though measurements average over sites. A weaker check of sites, mostly against images of nitride alloys, passed with 9 of 10: in eight cases in GaN, AlN and diamond (four from one experiment) r²SCAN puts the solute on the observed side of the core, as its size alone would, and in GaN it picks the dislocation that gathers more Al, but not the one that gathers more Mg. Binding energies in other hosts, and the charge levels, are unchecked. In 15 repeats, a cell with 1.8 times the atoms changed r²SCAN's binding by 0.025 eV (3%) on average, and by up to 0.08 eV (20%) for a charged dopant in GaAs. In 5, a longer line changed it by 0.016 eV (1%) on average. In 29 random cases, two searches from different seeds, one twice as wide and neither with exchanges of atoms, gave main values within 0.05 eV in 25. For a vacancy and an interstitial in SiC they differed by 0.6 and 0.7 eV (19 and 66%). In 6 cases the energy at some charge differed by over 0.1 eV, so the other charges and the levels are less sure. On 67 bindings in 14 semiconductors, r²SCAN in VASP differed by 0.024 eV (2%) on average, and at most by 0.18 eV (43%), for Cu in InP. That leaves out five in which VASP ended in another spin state, and those in which it gave no value. In 58 tests of r²SCAN, PBEsol and RPBE on small cells, these settings gave forces within 0.5% of those at 600 eV with the default cores.", "doubts": ["A charged defect's binding here includes the electrostatic potential of a charged line, which depends on the distance to the other core, and in a real crystal on its screening."], "charge": {"at_the_core": 1, "in_the_perfect_crystal": 1}, "binding_energy_eV": {"r²SCAN": 0.31, "HSE06": 0.28, "dielectric-dependent r²SCAN hybrid": 0.3}, "agreement": "All find attraction. They span 0.03 eV, or 10% of their mean size.", "by_charge": {"+1": {"r²SCAN at the core": "4 B at 2.20–2.26 Å, 0.0 μB", "r²SCAN in the perfect crystal": "4 B at 2.18 Å, 0.0 μB", "binding_eV": {"r²SCAN": 0.31, "HSE06": 0.28}}, "0": {"r²SCAN at the core": "4 B at 2.19–2.26 Å, 1.0 μB", "r²SCAN in the perfect crystal": "leaves electrons in a band"}, "−1": {"r²SCAN at the core": "3 B at 2.13–2.16 Å, 0.0 μB", "r²SCAN in the perfect crystal": "leaves electrons in a band"}, "−3": {"r²SCAN at the core": "leaves electrons in a band", "r²SCAN in the perfect crystal": "not calculated"}}, "charge_levels": {"about": "Transitions between the charges that count, in eV above the perfect crystal's valence edge, so with no shallow, hydrogen-like ones. HSE06 has only the charges that r²SCAN makes stable, or nearly so, in or near its gap, at the core or in the crystal. The core's are given only within the window in which the clean core stays neutral, as judged by the clean array's bands and by opening a bond to trap two carriers.", "r²SCAN": {"crystal's_gap": 1.42, "in_the_perfect_crystal": "none found", "window": [0.15, 1.15], "at_the_core": {"+1/−1": 0.73}, "binding_eV_with_the_Fermi_level_at_the_window's_ends": [0.31, 1.15]}, "HSE06": {"crystal's_gap": 1.96, "in_the_perfect_crystal": "none found", "window": [0.16, 1.68], "at_the_core": {"+1/−1": 1.07}, "binding_eV_with_the_Fermi_level_at_the_window's_ends": [0.28, 1.5]}}, "by_place": {"about": "r²SCAN's binding at each unlike place that it relaxed, with the charge +1 there and in the perfect crystal.", "columns": ["x from the core's middle (Å)", "y", "the clean site's volume (% over the crystal's)", "nearest atoms", "binding (eV)"], "rows": [[-1.5, 1.9, 6.7, "4 B at 2.20–2.26 Å", 0.31], [-1.5, 1.9, 5.8, "4 B at 2.19–2.27 Å", 0.26], [1.4, 1.9, 4.8, "4 B at 2.14–2.29 Å", 0.16], [-8.9, 7.2, 0.0, "4 B at 2.18 Å", 0.03, "between the dislocations"], [-0.1, -0.9, 9.4, "3 B + 1 P at 2.12–2.63 Å", -0.44], [-0.1, -0.8, 10.0, "3 B + 1 P at 2.12–2.63 Å", -0.45], [0.9, -3.5, -5.1, "4 B at 2.12–2.18 Å", -0.76]]}, "structures_in_r²SCAN": {"about": "Of the main states. Atoms are given in Å from the guest, with z along the line, and at the core y normal to {111}. The crystal's nearest neighbours are 1.96 Å apart. A Löwdin charge depends on its basis, and suits only a comparison of the two places.", "clean_core": {"period_ang": 6.42, "in_6.42_ang_of_line": {"rings_of_3_4_5_or_7_atoms": {"5": 3}, "atoms_without_their_four_usual_neighbours": {"P bonded to 3 B and 1 P": 2}}, "shortest_and_longest_bonds_ang": {"B–P": [1.9, 2.08], "P–P": [2.35, 2.35]}, "least_and_greatest_bond_angle_deg": [92, 123]}, "at_the_core": {"ang_from_the_core's_middle": 2.4, "side": "away from the extra half-plane (stretched)", "clean_site's_Voronoi_volume_percent_over_the_crystal's": 6.7, "clean_site's_neighbours": {"B": 4}, "electron's_potential_energy_at_the_clean_site_over_the_far_atoms'_eV": -0.35, "nearest_atoms": "4 B at 2.20–2.26 Å", "ang_off_its_site": 0.03, "host_atoms_that_moved_over_0.3_bonds": 0, "Lowdin_charge_e": 1.1, "moment_added_to_the_cell_muB": 0.0, "charge_correction_eV": 0.1, "atoms": ["Te 0.00 0.00 0.00", "B -1.07 0.76 1.76", "B -1.09 0.76 -1.77", "B -0.24 -2.16 -0.39", "B 2.12 0.69 0.36", "P -1.19 -2.68 1.26", "P 2.96 -0.02 -1.21", "P -0.06 0.01 -3.25", "P -0.06 0.02 3.26", "P -0.96 2.70 -1.56", "P 1.93 2.66 0.28", "P -2.91 0.05 1.55", "P -0.95 2.71 1.70", "P 1.45 -2.85 -1.06", "P -2.93 0.05 -1.70", "B 1.88 0.63 -2.89", "B -0.33 -1.95 2.91"]}, "in_the_perfect_crystal": {"nearest_atoms": "4 B at 2.18 Å", "ang_off_its_site": 0.0, "host_atoms_that_moved_over_0.3_bonds": 0, "Lowdin_charge_e": 1.18, "moment_added_to_the_cell_muB": 0.0, "charge_correction_eV": 0.1, "atoms": ["Te 0.00 0.00 0.00", "B -1.03 0.73 -1.78", "B -1.03 0.73 1.78", "B 2.06 0.73 0.00", "B 0.00 -2.18 0.00", "P 0.00 0.00 -3.26", "P 0.00 0.00 3.26", "P 2.83 0.00 -1.63", "P 2.83 0.00 1.63", "P 0.94 -2.67 -1.63", "P -0.94 2.67 -1.63", "P -0.94 2.67 1.63", "P 0.94 -2.67 1.63", "P 1.89 2.67 0.00", "P -2.83 0.00 -1.63", "P -2.83 0.00 1.63", "P -1.88 -2.67 0.00"]}}, "run_times": ["r²SCAN relaxation of the host alone in the dipole's cell, with a search for lower electronic states, in our DFT code (576 atoms): 23 s on one H100.", "a search of a defect's sites and shapes, with the learned potential PET-MAD, 2 runs (576 atoms): 256 to 301 s each on 16 vCPUs (AMD EPYC 9755).", "r²SCAN relaxation of the defect in the dipole's cell, with a search for lower electronic states, in our DFT code, 18 runs (576 atoms): 19 to 55 s each on one H100.", "relaxations with a learned potential, and not DFT, 7 runs (576 atoms): 3 to 10 s each on one shared H100.", "r²SCAN relaxation of the host after the guest has left, in the dipole's cell, with a search for lower electronic states, in our DFT code (576 atoms): 22 s on one H100.", "HSE06 single point of the defect in the dipole's cell, with a search for lower electronic states, in our DFT code, 2 runs (576 atoms): 36 to 39 s each on one H100.", "HSE06 single point of the host alone in the dipole's cell, with a search for lower electronic states, in our DFT code (576 atoms): 33 s on one H100.", "r²SCAN relaxation of carriers that the clean core traps, in the dipole's cell, with a search for lower electronic states, in our DFT code, 2 runs (576 atoms): 20 to 26 s each on one H100.", "HSE06 single point of carriers that the clean core traps, in the dipole's cell, with a search for lower electronic states, in our DFT code (576 atoms): 36 s on one H100.", "dielectric-dependent r²SCAN hybrid single point of the defect in the dipole's cell, with a search for lower electronic states, in our DFT code (576 atoms): 46 s on one H100.", "dielectric-dependent r²SCAN hybrid single point of the host alone in the dipole's cell, with a search for lower electronic states, in our DFT code (576 atoms): 44 s on one H100.", "r²SCAN relaxation of the host alone in the perfect supercell, with a search for lower electronic states, in our DFT code (576 atoms): 20 s on one H100.", "r²SCAN relaxation of the defect in the perfect supercell, with a search for lower electronic states, in our DFT code, 3 runs (576 atoms): 19 to 36 s each on one H100.", "HSE06 single point of the defect in the perfect supercell, with a search for lower electronic states, in our DFT code (576 atoms): 39 s on one H100.", "HSE06 single point of the host alone in the perfect supercell, with a search for lower electronic states, in our DFT code (576 atoms): 32 s on one H100.", "dielectric-dependent r²SCAN hybrid single point of the defect in the perfect supercell, with a search for lower electronic states, in our DFT code (576 atoms): 43 s on one H100.", "dielectric-dependent r²SCAN hybrid single point of the host alone in the perfect supercell, with a search for lower electronic states, in our DFT code (576 atoms): 41 s on one H100."]}